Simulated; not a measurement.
{"formula": "NaIn5Se8", "space_group": "P-42m", "property": "orbital make-up of the electronic states", "method": {"name": "r²SCAN+rVV10, with Löwdin's projections of the states", "program": "our DFT code", "known_error": "In our tests on 61 crystals, our DFT code and VASP agreed within 0.05 eV on a centre and 1 point on a share nine times in ten, but another choice of orbitals often changes a share by 10 to 60% of itself, and typically moves a centre by 0.1 eV, or by 0.3 for an early metal's d and 0.7 for a metal's p."}, "notes": ["Our DFT code projects the states on free atoms' orbitals, made orthogonal by Löwdin's method, and our own script averages over energy, so counts and shares are approximate.", "A shell's centre is the mean energy of the middle 80% of its filled states, over all its element's atoms, and its marks are the means around their 10% and 90% points. Its count includes its share of the bonds, so a formally empty shell has one too.", "Energies are from the valence-band top, and states are counted down to −17 eV. A shell may have gaps between its marks, so its centre is a mean and needn't be a level. Weight in a distant band can pull a mark far out, and the centre too.", "The shares of the highest filled and the lowest empty state are means over any states that are degenerate with them. Those within 0.3 eV can differ, since a flatter band nearby can outweigh that state.", "The rest of the states lies in shells that aren't named, such as most elements' outer s, or in no orbital, as between the atoms. Most metals' empty p shells aren't projected on, so their neighbours' counts and shares take in part of that weight.", "These states are calculated without spin–orbit coupling, which would split In 5p and Se 4p."], "caution": "The crystal's structure or ground state is in some doubt; see the notes after the results.", "values": {"filled_shells": {"In 5s": {"electrons_per_atom": 1.0, "centre_eV": -6.08, "lower_mark_eV": -12.5, "upper_mark_eV": -4.0}, "In 5p": {"electrons_per_atom": 1.6, "centre_eV": null, "lower_mark_eV": null, "upper_mark_eV": -1.7}, "Se 4p": {"electrons_per_atom": 4.6, "centre_eV": -2.31, "lower_mark_eV": -5.1, "upper_mark_eV": -0.8}}, "shares_within_0.3_eV_of_the_valence_band_top_percent": {"Se 4p": 96, "In 5p": 2, "the rest": 2}, "shares_within_0.3_eV_of_the_conduction_band_bottom_percent": {"In 5s": 37, "Se 4p": 37, "In 5p": 2, "the rest": 23}, "shares_of_the_highest_filled_state_percent": {"Se 4p": 97, "In 5p": 1, "In 5s": 1, "the rest": 2}, "shares_of_the_lowest_empty_state_percent": {"In 5s": 40, "Se 4p": 32, "In 5p": 1, "the rest": 27}}, "structure": {"cell": {"a": 5.786, "c": 12.484}, "sites": [["Na", "1a", 0, 0, 0], ["In", "1b", 0.5, 0.5, 0.5], ["In", "4m", 0, 0.5, 0.259], ["Se", "4n", 0.2252, 0.2252, 0.3941], ["Se", "4n", 0.2728, 0.2728, 0.862]], "relaxed_in": "r²SCAN+rVV10", "starting_structure": "a calculated one, made by putting other elements into a structure from the Materials Project or the Crystallography Open Database and relaxing it with the learned potential PET-OMat"}, "ground_state": {"method": "r²SCAN+rVV10", "program": "our DFT code", "energy_above_hull_meV_per_atom": 26, "magnetic_order": "none"}, "notes_on_the_results": {"notes": ["Part of In 5p lies far down, among the s bands, which pull its lower mark down to −12.8 eV, and can pull its centre too, which comes out at −5.11 eV, so neither is given as a value.", "The remaining notes are on the crystal's structure and ground state.", "At its size, the gap in r²SCAN+rVV10 is typically 20 to 40% too narrow, by our tests, and can be under half the real one."]}, "run_times": {"this_property": ["Our DFT code, r²SCAN+rVV10 single point with density of states (14 atoms, 75 k-points, 500-point k-mesh for the density of states): 84 s on 16 vCPUs (Intel Xeon)."]}}